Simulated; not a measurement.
{"material": "amorphous Ti₀.₇Sc₀.₃O₁.₈₅ on In₂AsP", "family": "amorphous insulators on silicon, germanium and other cubic channels", "design": {"channel": "In2AsP", "host": "Ti", "guest": "Sc", "share": 0.3, "nitrogen": 0}, "what": "one periodic stack of amorphous Ti₀.₇Sc₀.₃O₁.₈₅ and In₂AsP(001), with two interfaces", "formula": "In48Sc16Ti37As20O110P20", "method": "A stack is periodic, with two abrupt interfaces on In₂AsP(001), and has no native oxide, interlayer, hydrogen or fixed charge. Both of the channel's faces end in In. The insulator has just enough extra anions to take the electrons of the faces' cut bonds. The channel is an unstrained, ordered cell of eight atoms, and not a random alloy. The insulator was melted and quenched between the faces by the learned potential PET-MAD, with every mass set to 25 u, under restraints that keep the channel whole, its back bonds free of anions, the anions apart and the film unpolarised. Then r²SCAN relaxed it for up to about eight steps at one k-point, with the channel's inner planes held, and lined up the two sides by the potentials at their atoms. The insulator's edges are medians over 6 cells of the glass alone, which PET-MAD quenched and r²SCAN relaxed. They are from PBE0 with 1/ε∞ of exact exchange, in one snapshot of PET-MAD's zero-point and 300 K vibrations. The channel's edges are HSE06's at r²SCAN's lattice, with the valence edge raised as spin–orbit coupling raises r²SCAN's. The code is our DFT code, but for the channel's lattice and spin–orbit shift and the glass's ε∞, which are VASP's.", "check_against_measurements": {"summary": "This method failed its check, against internal photoemission from one group on 12 channels and photoemission from seven groups on silicon. Between channels, a change in the insulator's conduction edge over the channel's valence edge was 0.68 eV off (root mean square), where 0.5 was allowed and predicting no change gives 0.70. A change of insulator was 0.69 eV off for electrons, against 0.64, and 0.87 for holes, against 0.92. Without silica, both were about twice as far off as predicting no change. Against internal photoemission, the conduction edges of insulators other than silica lay 0.5 eV too low on silicon, on average, and 0.5 eV too high on germanium. Barriers for holes were 0.7 eV too high on average, and Al₂O₃'s and HfO₂'s on silicon 0.9 to 2.3 eV too high. Nine of the alloy channels weren't compared, SiGe among them. The channel's gap, which the barrier for electrons subtracts, is unchecked, as are the density, the permittivity and the bonds.", "properties": {}}, "caveats": ["The potential feels no long-range field, and it sets where the ions near the interface end up, and so the interface's dipole. Melting eight pairs again in r²SCAN moved their mean barriers by up to 0.7 eV, and the standard errors leave that out.", "A stack has a gap if r²SCAN gives it over 0.3 eV at its one k-point. The others are averaged in, and the mean is unsound if they are the majority.", "By our own rule, a cell is partly crystallised if its cations' strongest Bragg peak is over half a perfect crystal's. Glassy ones have 0.15 to 0.4 of it, and some lie between.", "The hybrid's gaps of these glasses can miss those of real films by about 2 eV either way. Silica's is 9.9 eV against a measured 8.9 (Afanas'ev and Stesmans, 2000)."], "this_stack": {"electron_barrier_ev": 1.659, "hole_barrier_ev": 2.479, "r2scan_gap_at_one_k_point_ev": 1.392}, "mean_of_all_stacks": {"electron_barrier_ev": 1.786, "hole_barrier_ev": 2.351, "percent_with_a_gap": 100.0}, "partly_crystallised": false, "strongest_bragg_peak_of_the_cations": 0.189, "mean_atom_of_the_channel_faces": {"bonds_to_insulator_anions": 2.562, "bonds_to_insulator_cations": 0.438, "bonds_along_the_face": 0.0, "share_with_under_four_bonds": 0.062}, "largest_force_left_ev_angstrom": 0.122, "quench_ps": 14.1, "structure_from_learned_potential": {"lattice_angstrom": [[12.012, 0.0, 0.0], [0.0, 12.012, 0.0], [0.0, 0.0, 31.749]], "sites_fractional": [["In", 0.0193, 0.0159, 0.4619], ["In", 0.2383, 0.264, 0.4711], ["In", 0.0454, 0.5039, 0.481], ["In", 0.2614, 0.7514, 0.4808], ["In", 0.4638, 0.973, 0.4742], ["In", 0.7714, 0.2468, 0.4865], ["In", 0.4888, 0.4969, 0.4652], ["In", 0.7829, 0.8014, 0.4782], ["P", 0.1278, 0.3848, 0.4187], ["As", 0.3717, 0.1275, 0.4271], ["P", 0.1415, 0.8743, 0.4255], ["As", 0.3751, 0.6394, 0.4213], ["P", 0.6391, 0.3731, 0.4338], ["As", 0.8664, 0.133, 0.423], ["P", 0.6304, 0.8867, 0.4293], ["As", 0.8911, 0.634, 0.438], ["In", 0.0047, 0.2538, 0.3777], ["In", 0.2501, 0.0035, 0.377], ["In", 0.0089, 0.7513, 0.3809], ["In", 0.2515, 0.5065, 0.3758], ["In", 0.5113, 0.2523, 0.3814], ["In", 0.7442, 0.0028, 0.3774], ["In", 0.5151, 0.7587, 0.3784], ["In", 0.7552, 0.5061, 0.3839], ["P", 0.125, 0.125, 0.331], ["As", 0.375, 0.375, 0.331], ["P", 0.125, 0.625, 0.331], ["As", 0.375, 0.875, 0.331], ["P", 0.625, 0.125, 0.331], ["As", 0.875, 0.375, 0.331], ["P", 0.625, 0.625, 0.331], ["As", 0.875, 0.875, 0.331], ["In", 0.004, 0.0, 0.2838], ["In", 0.246, 0.25, 0.2838], ["In", 0.004, 0.5, 0.2838], ["In", 0.246, 0.75, 0.2838], ["In", 0.504, 0.0, 0.2838], ["In", 0.746, 0.25, 0.2838], ["In", 0.504, 0.5, 0.2838], ["In", 0.746, 0.75, 0.2838], ["P", 0.125, 0.375, 0.2365], ["As", 0.375, 0.125, 0.2365], ["P", 0.125, 0.875, 0.2365], ["As", 0.375, 0.625, 0.2365], ["P", 0.625, 0.375, 0.2365], ["As", 0.875, 0.125, 0.2365], ["P", 0.625, 0.875, 0.2365], ["As", 0.875, 0.625, 0.2365], ["In", 0.004, 0.25, 0.1892], ["In", 0.246, 0.0, 0.1892], ["In", 0.004, 0.75, 0.1892], ["In", 0.246, 0.5, 0.1892], ["In", 0.504, 0.25, 0.1892], ["In", 0.746, 0.0, 0.1892], ["In", 0.504, 0.75, 0.1892], ["In", 0.746, 0.5, 0.1892], ["P", 0.125, 0.125, 0.1419], ["As", 0.375, 0.375, 0.1419], ["P", 0.125, 0.625, 0.1419], ["As", 0.375, 0.875, 0.1419], ["P", 0.625, 0.125, 0.1419], ["As", 0.875, 0.375, 0.1419], ["P", 0.625, 0.625, 0.1419], ["As", 0.875, 0.875, 0.1419], ["In", 0.013, 0.9926, 0.0953], ["In", 0.2472, 0.2463, 0.0925], ["In", 0.011, 0.4915, 0.0919], ["In", 0.2452, 0.7458, 0.0945], ["In", 0.5045, 0.0003, 0.0917], ["In", 0.7458, 0.2497, 0.0947], ["In", 0.5023, 0.5033, 0.094], ["In", 0.7411, 0.7518, 0.0931], ["P", 0.1297, 0.3626, 0.04], ["As", 0.379, 0.1281, 0.0411], ["P", 0.1246, 0.8643, 0.0455], ["As", 0.3687, 0.6247, 0.0443], ["P", 0.6264, 0.3773, 0.051], ["As", 0.8773, 0.114, 0.0515], ["P", 0.6078, 0.8612, 0.0426], ["As", 0.8816, 0.6284, 0.0474], ["In", 0.0052, 0.2169, 0.9983], ["In", 0.2575, 0.9788, 0.0008], ["In", 0.9943, 0.7537, 0.9949], ["In", 0.2835, 0.4726, 0.9938], ["In", 0.5221, 0.2519, 0.9961], ["In", 0.7479, 0.9842, 0.0078], ["In", 0.4703, 0.7477, 0.9851], ["In", 0.7367, 0.5175, 0.0056], ["O", 0.9103, 0.3561, 0.4987], ["O", 0.7656, 0.392, 0.8674], ["O", 0.9275, 0.2015, 0.8515], ["Ti", 0.9037, 0.0081, 0.5506], ["O", 0.7507, 0.9591, 0.5504], ["Ti", 0.3961, 0.471, 0.7027], ["O", 0.274, 0.967, 0.8356], ["O", 0.0586, 0.0199, 0.5602], ["O", 0.6001, 0.6161, 0.9821], ["Sc", 0.0662, 0.6109, 0.8075], ["Ti", 0.2767, 0.3328, 0.6222], ["O", 0.5767, 0.1569, 0.815], ["O", 0.5505, 0.7874, 0.6764], ["Sc", 0.5193, 0.736, 0.5432], ["O", 0.0843, 0.1684, 0.4854], ["Ti", 0.542, 0.5064, 0.9453], ["O", 0.903, 0.322, 0.7912], ["O", 0.1605, 0.8966, 0.9143], ["O", 0.2891, 0.1792, 0.5263], ["O", 0.0146, 0.5683, 0.6506], ["O", 0.2277, 0.6408, 0.7929], ["O", 0.6738, 0.1595, 0.9958], ["O", 0.0218, 0.2895, 0.5827], ["O", 0.3177, 0.5054, 0.87], ["O", 0.7136, 0.5687, 0.809], ["O", 0.6779, 0.2713, 0.7557], ["O", 0.0251, 0.1077, 0.7548], ["O", 0.676, 0.7504, 0.5272], ["O", 0.3559, 0.3978, 0.489], ["Ti", 0.5473, 0.6407, 0.6538], ["Ti", 0.5325, 0.16, 0.874], ["O", 0.0274, 0.4068, 0.7155], ["O", 0.8576, 0.4289, 0.621], ["Ti", 0.9428, 0.9377, 0.6461], ["O", 0.5589, 0.2075, 0.9314], ["Ti", 0.8991, 0.3566, 0.7357], ["Sc", 0.7704, 0.1431, 0.6594], ["O", 0.825, 0.7215, 0.7141], ["O", 0.4352, 0.0485, 0.8817], ["O", 0.2762, 0.7513, 0.8704], ["O", 0.4322, 0.0559, 0.6487], ["O", 0.9127, 0.8552, 0.5964], ["Ti", 0.7413, 0.5204, 0.61], ["Ti", 0.7749, 0.6108, 0.7611], ["O", 0.167, 0.2566, 0.8234], ["Ti", 0.0097, 0.4385, 0.6091], ["O", 0.4802, 0.7922, 0.8921], ["O", 0.3824, 0.7775, 0.7729], ["O", 0.9465, 0.7972, 0.8951], ["O", 0.75, 0.0198, 0.9427], ["O", 0.2975, 0.8692, 0.6587], ["O", 0.2376, 0.1801, 0.6142], ["O", 0.4432, 0.2424, 0.5914], ["Ti", 0.1729, 0.7901, 0.6729], ["O", 0.5175, 0.3913, 0.7204], ["Ti", 0.381, 0.6443, 0.8791], ["Sc", 0.3463, 0.9009, 0.8957], ["O", 0.3647, 0.8817, 0.9618], ["Ti", 0.6267, 0.0436, 0.5584], ["Sc", 0.4923, 0.1982, 0.6778], ["O", 0.8281, 0.272, 0.696], ["O", 0.2352, 0.0631, 0.6996], ["O", 0.8931, 0.0702, 0.6149], ["O", 0.6613, 0.1921, 0.5348], ["Ti", 0.277, 0.6627, 0.7411], ["O", 0.0911, 0.9798, 0.6399], ["O", 0.9182, 0.4979, 0.9505], ["O", 0.6998, 0.1644, 0.8791], ["O", 0.8596, 0.2563, 0.9473], ["Sc", 0.7742, 0.2192, 0.8233], ["O", 0.8132, 0.6547, 0.5979], ["Ti", 0.1103, 0.5196, 0.6929], ["Sc", 0.5739, 0.9512, 0.6462], ["O", 0.4472, 0.4108, 0.9747], ["O", 0.5279, 0.4465, 0.8917], ["O", 0.9122, 0.9155, 0.5012], ["O", 0.6364, 0.0822, 0.6885], ["O", 0.1795, 0.1289, 0.8947], ["O", 0.422, 0.616, 0.9359], ["Ti", 0.7186, 0.1661, 0.9389], ["O", 0.106, 0.0798, 0.9758], ["O", 0.581, 0.6724, 0.6009], ["Ti", 0.508, 0.6983, 0.7828], ["O", 0.6345, 0.2837, 0.6515], ["O", 0.3648, 0.3309, 0.6683], ["O", 0.3605, 0.3776, 0.7937], ["Sc", 0.2358, 0.8291, 0.805], ["O", 0.2049, 0.2695, 0.7392], ["Ti", 0.6902, 0.8058, 0.7071], ["Ti", 0.9661, 0.749, 0.7337], ["O", 0.0161, 0.5425, 0.5704], ["O", 0.7935, 0.0853, 0.782], ["O", 0.948, 0.0164, 0.9048], ["Ti", 0.0905, 0.0318, 0.9201], ["Ti", 0.1566, 0.9012, 0.5754], ["O", 0.8007, 0.4768, 0.7324], ["Sc", 0.985, 0.6864, 0.6069], ["Sc", 0.2814, 0.1319, 0.8492], ["Sc", 0.6033, 0.2837, 0.5872], ["O", 0.6575, 0.437, 0.5756], ["O", 0.1522, 0.4089, 0.6419], ["O", 0.6366, 0.6803, 0.7427], ["O", 0.0777, 0.676, 0.9457], ["Sc", 0.5189, 0.2903, 0.7753], ["O", 0.4073, 0.2578, 0.8619], ["O", 0.5731, 0.8949, 0.5864], ["O", 0.4286, 0.5488, 0.6549], ["O", 0.6451, 0.1, 0.6096], ["O", 0.193, 0.8049, 0.7331], ["O", 0.0498, 0.1988, 0.6708], ["O", 0.4331, 0.5875, 0.5247], ["Sc", 0.6794, 0.3774, 0.7018], ["O", 0.1322, 0.7734, 0.6097], ["O", 0.7, 0.4345, 0.9482], ["O", 0.284, 0.9862, 0.5863], ["O", 0.8692, 0.861, 0.9736], ["O", 0.0041, 0.8025, 0.6767], ["O", 0.7337, 0.8719, 0.6515], ["O", 0.2486, 0.4857, 0.7267], ["O", 0.4801, 0.1599, 0.7372], ["Ti", 0.849, 0.9016, 0.917], ["O", 0.0877, 0.7842, 0.8286], ["Sc", 0.7344, 0.808, 0.589], ["O", 0.1743, 0.4625, 0.9447], ["Ti", 0.9043, 0.021, 0.7507], ["O", 0.3025, 0.4315, 0.5791], ["Ti", 0.0574, 0.5275, 0.9227], ["O", 0.5613, 0.4072, 0.8189], ["O", 0.4256, 0.5998, 0.7363], ["Ti", 0.3607, 0.1255, 0.5671], ["O", 0.4182, 0.8225, 0.5026], ["O", 0.9099, 0.6593, 0.7826], ["Ti", 0.018, 0.2706, 0.5226], ["O", 0.6746, 0.9172, 0.7403], ["O", 0.9898, 0.3979, 0.8866], ["O", 0.1967, 0.593, 0.5033], ["O", 0.8749, 0.019, 0.6932], ["O", 0.2243, 0.6509, 0.6789], ["O", 0.6536, 0.6197, 0.8886], ["O", 0.4808, 0.0509, 0.535], ["Ti", 0.2856, 0.0152, 0.6492], ["Ti", 0.1261, 0.1583, 0.7155], ["O", 0.9549, 0.8809, 0.7606], ["O", 0.0765, 0.6042, 0.8716], ["O", 0.7228, 0.8529, 0.889], ["O", 0.8935, 0.1447, 0.5283], ["Sc", 0.0612, 0.1439, 0.6132], ["Ti", 0.2109, 0.3654, 0.7818], ["Ti", 0.6559, 0.4921, 0.8544], ["Ti", 0.0155, 0.31, 0.8377], ["Ti", 0.0877, 0.7611, 0.8866], ["Sc", 0.6318, 0.0848, 0.7545], ["O", 0.4746, 0.6183, 0.832], ["O", 0.1333, 0.3743, 0.5155], ["O", 0.5958, 0.7933, 0.8134], ["O", 0.0891, 0.4438, 0.8019], ["Ti", 0.618, 0.7618, 0.8691], ["O", 0.068, 0.6244, 0.7343], ["Ti", 0.3036, 0.4965, 0.528], ["O", 0.6636, 0.5373, 0.6624], ["Ti", 0.4201, 0.4096, 0.8491], ["Ti", 0.8452, 0.3919, 0.92], ["O", 0.177, 0.8389, 0.5273]]}, "structure_after_r2scan": {"lattice_angstrom": [[12.012, 0.0, 0.0], [0.0, 12.012, 0.0], [0.0, 0.0, 31.749]], "sites_fractional": [["In", 0.0137, 0.0113, 0.4634], ["In", 0.2335, 0.2581, 0.4724], ["In", 0.0398, 0.4972, 0.4804], ["In", 0.2544, 0.7465, 0.4804], ["In", 0.4582, 0.9688, 0.4749], ["In", 0.7657, 0.242, 0.4871], ["In", 0.4822, 0.4919, 0.4657], ["In", 0.7754, 0.7981, 0.4788], ["P", 0.1256, 0.3811, 0.4192], ["As", 0.3694, 0.1246, 0.4281], ["P", 0.1375, 0.8723, 0.4263], ["As", 0.3727, 0.6363, 0.4218], ["P", 0.635, 0.3704, 0.4346], ["As", 0.8638, 0.1298, 0.424], ["P", 0.6261, 0.8859, 0.4299], ["As", 0.8866, 0.6315, 0.4387], ["In", 0.0016, 0.2506, 0.3782], ["In", 0.2477, 0.0015, 0.3775], ["In", 0.0054, 0.7487, 0.3814], ["In", 0.2489, 0.5042, 0.3761], ["In", 0.5086, 0.2499, 0.3817], ["In", 0.7426, 0.001, 0.3778], ["In", 0.5126, 0.7563, 0.3787], ["In", 0.7527, 0.504, 0.3843], ["P", 0.125, 0.125, 0.331], ["As", 0.375, 0.375, 0.331], ["P", 0.125, 0.625, 0.331], ["As", 0.375, 0.875, 0.331], ["P", 0.625, 0.125, 0.331], ["As", 0.875, 0.375, 0.331], ["P", 0.625, 0.625, 0.331], ["As", 0.875, 0.875, 0.331], ["In", 0.004, 0.0, 0.2838], ["In", 0.246, 0.25, 0.2838], ["In", 0.004, 0.5, 0.2838], ["In", 0.246, 0.75, 0.2838], ["In", 0.504, 0.0, 0.2838], ["In", 0.746, 0.25, 0.2838], ["In", 0.504, 0.5, 0.2838], ["In", 0.746, 0.75, 0.2838], ["P", 0.125, 0.375, 0.2365], ["As", 0.375, 0.125, 0.2365], ["P", 0.125, 0.875, 0.2365], ["As", 0.375, 0.625, 0.2365], ["P", 0.625, 0.375, 0.2365], ["As", 0.875, 0.125, 0.2365], ["P", 0.625, 0.875, 0.2365], ["As", 0.875, 0.625, 0.2365], ["In", 0.004, 0.25, 0.1892], ["In", 0.246, 0.0, 0.1892], ["In", 0.004, 0.75, 0.1892], ["In", 0.246, 0.5, 0.1892], ["In", 0.504, 0.25, 0.1892], ["In", 0.746, 0.0, 0.1892], ["In", 0.504, 0.75, 0.1892], ["In", 0.746, 0.5, 0.1892], ["P", 0.125, 0.125, 0.1419], ["As", 0.375, 0.375, 0.1419], ["P", 0.125, 0.625, 0.1419], ["As", 0.375, 0.875, 0.1419], ["P", 0.625, 0.125, 0.1419], ["As", 0.875, 0.375, 0.1419], ["P", 0.625, 0.625, 0.1419], ["As", 0.875, 0.875, 0.1419], ["In", 0.007, 0.9969, 0.0953], ["In", 0.2495, 0.2476, 0.0944], ["In", 0.0092, 0.4934, 0.0926], ["In", 0.2446, 0.7461, 0.095], ["In", 0.5053, 0.999, 0.0923], ["In", 0.7437, 0.2538, 0.0934], ["In", 0.5034, 0.5027, 0.0925], ["In", 0.7386, 0.7531, 0.0928], ["P", 0.1422, 0.3754, 0.0433], ["As", 0.3775, 0.1273, 0.0435], ["P", 0.12, 0.8647, 0.0474], ["As", 0.3678, 0.628, 0.0449], ["P", 0.6278, 0.3811, 0.0468], ["As", 0.8747, 0.1188, 0.0487], ["P", 0.604, 0.8601, 0.0425], ["As", 0.8748, 0.6266, 0.0475], ["In", 0.0401, 0.2126, 0.0113], ["In", 0.2582, 0.9765, 0.0048], ["In", 0.985, 0.759, 0.9977], ["In", 0.2796, 0.4975, 0.9867], ["In", 0.5123, 0.2509, 0.9959], ["In", 0.736, 0.9913, 0.0068], ["In", 0.4613, 0.7474, 0.9825], ["In", 0.738, 0.5227, 0.998], ["O", 0.9046, 0.3518, 0.4991], ["O", 0.7462, 0.3886, 0.8621], ["O", 0.9078, 0.1985, 0.8501], ["Ti", 0.8932, 0.0032, 0.5513], ["O", 0.7409, 0.9545, 0.5501], ["Ti", 0.3788, 0.4712, 0.703], ["O", 0.2558, 0.96, 0.8383], ["O", 0.048, 0.0112, 0.5622], ["O", 0.5897, 0.6195, 0.9769], ["Sc", 0.0439, 0.6084, 0.8105], ["Ti", 0.26, 0.3291, 0.6234], ["O", 0.5205, 0.1423, 0.8113], ["O", 0.5367, 0.7822, 0.6745], ["Sc", 0.5101, 0.732, 0.5428], ["O", 0.0802, 0.1629, 0.4871], ["Ti", 0.5282, 0.5003, 0.9466], ["O", 0.8871, 0.3212, 0.7907], ["O", 0.149, 0.8898, 0.9169], ["O", 0.2826, 0.177, 0.5293], ["O", 0.9963, 0.562, 0.6522], ["O", 0.2054, 0.6349, 0.794], ["O", 0.6558, 0.1519, 0.9923], ["O", 0.0153, 0.2836, 0.5838], ["O", 0.2899, 0.5004, 0.8727], ["O", 0.6657, 0.5369, 0.7993], ["O", 0.6564, 0.2701, 0.7607], ["O", 0.0089, 0.1005, 0.756], ["O", 0.6677, 0.7468, 0.5273], ["O", 0.3497, 0.3936, 0.4897], ["Ti", 0.535, 0.635, 0.6525], ["Ti", 0.507, 0.1558, 0.8709], ["O", 0.0172, 0.3979, 0.7171], ["O", 0.8458, 0.4194, 0.6215], ["Ti", 0.9249, 0.9316, 0.6475], ["O", 0.54, 0.2109, 0.9287], ["Ti", 0.8845, 0.3542, 0.7354], ["Sc", 0.7574, 0.1382, 0.6605], ["O", 0.8045, 0.713, 0.7145], ["O", 0.4176, 0.0409, 0.8835], ["O", 0.267, 0.744, 0.8714], ["O", 0.4188, 0.0439, 0.6485], ["O", 0.8979, 0.8486, 0.5975], ["Ti", 0.7304, 0.5128, 0.6104], ["Ti", 0.7513, 0.6026, 0.7602], ["O", 0.146, 0.2532, 0.8238], ["Ti", 0.9975, 0.432, 0.61], ["O", 0.4728, 0.7766, 0.8984], ["O", 0.3611, 0.7757, 0.774], ["O", 0.9336, 0.7964, 0.8978], ["O", 0.7283, 0.0128, 0.9404], ["O", 0.2792, 0.8618, 0.6614], ["O", 0.2261, 0.1739, 0.6169], ["O", 0.4373, 0.2298, 0.5959], ["Ti", 0.1521, 0.7874, 0.6756], ["O", 0.5017, 0.4015, 0.7237], ["Ti", 0.3665, 0.6304, 0.8817], ["Sc", 0.3371, 0.8917, 0.8976], ["O", 0.3557, 0.8827, 0.9629], ["Ti", 0.6164, 0.0379, 0.5589], ["Sc", 0.4777, 0.1942, 0.6713], ["O", 0.8087, 0.2652, 0.6988], ["O", 0.2214, 0.0593, 0.7011], ["O", 0.8806, 0.0647, 0.6159], ["O", 0.6529, 0.1861, 0.5349], ["Ti", 0.2573, 0.6607, 0.7429], ["O", 0.0737, 0.9727, 0.6429], ["O", 0.8875, 0.4963, 0.9504], ["O", 0.6699, 0.1546, 0.8724], ["O", 0.8161, 0.255, 0.9375], ["Sc", 0.7583, 0.2214, 0.8209], ["O", 0.7999, 0.6479, 0.5984], ["Ti", 0.092, 0.5173, 0.6946], ["Sc", 0.5641, 0.9464, 0.6466], ["O", 0.4331, 0.4052, 0.9746], ["O", 0.4954, 0.4853, 0.8904], ["O", 0.9052, 0.9114, 0.5022], ["O", 0.6212, 0.0812, 0.6879], ["O", 0.1573, 0.1248, 0.8961], ["O", 0.3834, 0.6096, 0.9425], ["Ti", 0.6919, 0.1594, 0.9335], ["O", 0.1148, 0.0756, 0.9803], ["O", 0.5691, 0.6675, 0.5999], ["Ti", 0.4868, 0.6945, 0.7833], ["O", 0.6213, 0.283, 0.6516], ["O", 0.3523, 0.332, 0.6685], ["O", 0.3394, 0.3754, 0.7971], ["Sc", 0.22, 0.8213, 0.8087], ["O", 0.1915, 0.2627, 0.7411], ["Ti", 0.6701, 0.8017, 0.7075], ["Ti", 0.9422, 0.7436, 0.7352], ["O", 0.0052, 0.5372, 0.5719], ["O", 0.7694, 0.0834, 0.7803], ["O", 0.9378, 0.0189, 0.911], ["Ti", 0.0813, 0.0257, 0.9252], ["Ti", 0.1447, 0.8918, 0.5761], ["O", 0.786, 0.4731, 0.7298], ["Sc", 0.97, 0.6791, 0.6078], ["Sc", 0.2571, 0.1246, 0.8501], ["Sc", 0.5951, 0.2779, 0.5867], ["O", 0.6478, 0.4315, 0.575], ["O", 0.1382, 0.4074, 0.6435], ["O", 0.6164, 0.679, 0.7423], ["O", 0.0608, 0.6726, 0.9482], ["Sc", 0.4928, 0.2893, 0.7754], ["O", 0.3708, 0.2516, 0.8686], ["O", 0.5649, 0.8902, 0.5867], ["O", 0.412, 0.5497, 0.6555], ["O", 0.6353, 0.0957, 0.61], ["O", 0.17, 0.8011, 0.735], ["O", 0.0347, 0.1934, 0.6723], ["O", 0.4241, 0.5831, 0.5257], ["Sc", 0.6605, 0.3714, 0.7041], ["O", 0.1153, 0.7678, 0.6117], ["O", 0.6726, 0.4372, 0.9427], ["O", 0.2692, 0.9795, 0.5883], ["O", 0.8581, 0.8638, 0.9753], ["O", 0.9838, 0.7972, 0.679], ["O", 0.7225, 0.868, 0.6524], ["O", 0.2307, 0.4812, 0.7287], ["O", 0.4641, 0.1698, 0.7316], ["Ti", 0.8366, 0.9035, 0.919], ["O", 0.0705, 0.7767, 0.8312], ["Sc", 0.7229, 0.8022, 0.589], ["O", 0.1466, 0.4573, 0.9486], ["Ti", 0.8844, 0.018, 0.7519], ["O", 0.2915, 0.4228, 0.5797], ["Ti", 0.0322, 0.5257, 0.9259], ["O", 0.5356, 0.3694, 0.8312], ["O", 0.4049, 0.6003, 0.7371], ["Ti", 0.3503, 0.1175, 0.5696], ["O", 0.4103, 0.819, 0.5027], ["O", 0.8808, 0.6493, 0.7851], ["Ti", 0.0119, 0.2664, 0.5233], ["O", 0.6422, 0.915, 0.7386], ["O", 0.9689, 0.3953, 0.887], ["O", 0.1903, 0.5865, 0.5032], ["O", 0.8579, 0.0156, 0.6945], ["O", 0.2035, 0.6464, 0.6818], ["O", 0.6617, 0.6213, 0.8782], ["O", 0.4695, 0.0446, 0.5367], ["Ti", 0.2715, 0.0075, 0.6511], ["Ti", 0.111, 0.1528, 0.7172], ["O", 0.9258, 0.8746, 0.7624], ["O", 0.0552, 0.5997, 0.8745], ["O", 0.7158, 0.8529, 0.8871], ["O", 0.887, 0.1402, 0.5296], ["Sc", 0.0489, 0.1367, 0.615], ["Ti", 0.1909, 0.3653, 0.7817], ["Ti", 0.6319, 0.4877, 0.8518], ["Ti", 0.9988, 0.3071, 0.838], ["Ti", 0.0722, 0.7563, 0.8899], ["Sc", 0.6036, 0.0834, 0.7536], ["O", 0.4492, 0.613, 0.8299], ["O", 0.126, 0.369, 0.5163], ["O", 0.5766, 0.7882, 0.8145], ["O", 0.0701, 0.4411, 0.8037], ["Ti", 0.6088, 0.7625, 0.8696], ["O", 0.0429, 0.6193, 0.7362], ["Ti", 0.2962, 0.4917, 0.5286], ["O", 0.6497, 0.5312, 0.6616], ["Ti", 0.3902, 0.3968, 0.8536], ["Ti", 0.8226, 0.3883, 0.9141], ["O", 0.1688, 0.8287, 0.5285]]}, "definitions": "The barrier for holes is the channel's valence edge less the insulator's, and that for electrons is the insulator's conduction edge less the channel's. By our own rule, the glass's valence edge passes over one filled level for every 20 anions, which in oxides usually puts it 0.2 to 0.7 eV under the highest, and with nitrogen can put it further. Its conduction edge passes over up to as many empty levels that are spread over fewer than ten atoms.", "run_times": ["r²SCAN and HSE06 on the channel's crystal in our DFT code (8 atoms): 118 s on 16 vCPUs (AMD EPYC).", "melt, quench and vibrations of the glass with PET-MAD, 6 runs (114 atoms): 959 to 2,454 s each on 4 vCPUs (AMD EPYC, Intel Xeon).", "r²SCAN relaxation of the glass in our DFT code, 6 runs (114 atoms): 148 to 847 s each on 16 vCPUs (AMD EPYC).", "levels of the glass in our DFT code, once with HSE06 and twice with dielectric-dependent PBE0, 6 runs (114 atoms): 301 to 576 s each on 16 vCPUs (AMD EPYC, Intel Xeon).", "melt and quench of the insulator on the channel with PET-MAD, 10 runs (251 atoms): 640 to 1,370 s each on 16 vCPUs (AMD EPYC, Intel Xeon).", "r²SCAN relaxation of the stack in our DFT code, 10 runs (251 atoms): 369 to 753 s each on 16 vCPUs (AMD EPYC, Intel Xeon)."]}